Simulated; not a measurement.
{"formula": "CeCrOS2", "space_group": "C2/m", "property": "optical response and colour of a metal", "method": {"name": "r²SCAN", "program": "dft", "known_error": "In our tests on 21 metals, its reflectance near 633 nm missed the measured one by 4 percentage points in the median, but by 19 to 28 in copper, TiN and AuAl₂, and in an earlier test by 38 in VN."}, "notes": ["The spectrum is that of independent particles, without local fields or spin–orbit coupling. The free electrons' damping isn't calculated, but taken as 0.1 eV. The transitions between bands are smeared by 0.1 eV, and their lifetimes, which would smooth peaks and dips, are left out.", "A reflectance is a flat surface's at normal incidence, and the colour is that of its mirror reflection in daylight. They and ε are means over polarisations. The film is free-standing and has that mean ε, and the sunlight is AM1.5G. The sphere is far smaller than the wavelength, and a value for a range is a mean over photon energy.", "These are the figures of the magnetic order that is given, and can change much with that order. The plasma energy and colour can be far off if the moments are false. Correlation, which makes the electrons of a narrow f band heavier, is left out, so the real plasma energies are probably lower. r²SCAN misplaces the f levels of Ce, so the transitions from or to them are unreliable.", "The lowest plasmon is taken as the first energy at which ε₁ rises through zero with an ε₂ under 2, or under 5 if that zero is sharp. The strongest peak of energy loss can lie far higher. Over 8 eV ε₁ often grazes zero, so the plasmon can be many eV wide, and another zero could have counted. Its energy hasn't been tested against measurement.", "The remaining notes are on the crystal's structure and ground state.", "r²SCAN leaves the 4f electron of trivalent Ce at the Fermi level, which can make an insulator a metal. A partly filled 4f shell has several states in r²SCAN, and a calculation can end in one that is up to 0.1 eV per atom above the lowest.", "Without a U, r²SCAN can turn an insulating sulfide or selenide with moments into a metal, as r²SCAN did GaV₄S₈ in our tests, though most such metals had no gap in HSE06 either.", "r²SCAN can give a metal moments that are too large, or that the real one lacks, and can choose the wrong order."], "caution": "The crystal's structure or ground state is in some doubt; see the notes after the results.", "values": {"unscreened_plasma_energy_of_free_electrons_eV": 0.6, "least_unscreened_plasma_energy_over_polarisations_eV": 0.43, "polarisation_of_plasmon_and_onset": "in the direction in which the crystal conducts best", "lowest_plasmon_eV": 17.2, "interband_onset_eV": null, "reflectance_percent": {"450 nm": 28, "550 nm": 29, "633 nm": 31, "650 nm": 30}, "permittivity_at_633_nm": {"ε1": 11, "ε2": 4.3}, "interband_ε2": {"0.5 eV": 3.9, "0.75 eV": 2.7, "1 eV": 1.8, "1.25 eV": 0.63, "1.5 eV": 1.6, "2 eV": 4.7, "3 eV": 5.1, "5 eV": 6.9}, "colour_CIELAB": {"L*": 61, "a*": 1, "b*": 2, "C*": 2}, "sunlight_absorbed_by_an_opaque_piece_percent": 73, "daylight_through_a_10_nm_film_percent": 55, "width_of_hyperbolic_range_eV": 0.0, "absorption_of_a_small_sphere_in_water_um2_per_um3": {"400 to 700 nm": 6.6, "700 to 1350 nm": 1.3}, "mean_interband_ε2_from_800_to_2500_nm": 1.9}, "structure": {"cell": {"a": 11.467, "b": 3.722, "c": 7.96, "beta": 90.09}, "sites": [["Ce", "4i", 0.2326, 0, 0.7064], ["Cr", "2a", 0, 0, 0], ["Cr", "2d", 0, 0.5, 0.5], ["O", "4i", 0.333, 0, 0.4398], ["S", "4i", 0.0425, 0, 0.3022], ["S", "4i", 0.3644, 0, 0.0297]], "relaxed_in": "r²SCAN", "starting_structure": "a measured one from the Crystallography Open Database"}, "ground_state": {"method": "r²SCAN", "program": "dft", "energy_above_hull_meV_per_atom": 0, "magnetic_order": "ferromagnetic", "kind_of_order_is_decided_in_this_method": false}, "notes_on_the_results": {"notes": ["The free electrons' plasma energy is 0.60 eV (0.8 at 8° from c, 0.5 along b and 0.4 nearly perpendicular to the bc plane). The plasmon is given for light polarised in the direction in which the crystal conducts best. That polarisation's ε₁ first rises through zero at 0.47 eV, but with an ε₂ of 6.0 that is too damped to count as a plasmon. The lowest zero that is sharp, or has little loss, is the plasmon at 17.20 eV.", "Up to 8 eV, the mean ε₂ of the transitions between bands has a local peak of 7.3 at 4.7 eV. For light polarised in the direction in which the crystal conducts best, the ε₂ of the transitions between bands is already over 1 at 0.3 eV, the lowest energy that is looked at, so no onset is given. But it falls under 1 higher up. Counting only energies below 5 eV, it stays there longest from 1.15 eV, and that stretch ends at 1.51 eV. A clear window, in which it stays under 1 just above the plasmon, is looked for only where the plasmon lies under 5 eV.", "At 633 nm, depending on the polarisation, the reflectance runs from 28 to 32%, a contrast of 4 points.", "The absorption of a small sphere of it in water has no strong, clear peak between 0.5 and 5 eV, but rises to 37 μm² per μm³ by 5 eV. The sphere's plasmon needs ε₁ near −3.5 and a small ε₂.", "From 7.34 eV to 8 eV, the highest that is looked at, ε₁ is negative for one polarisation and positive for another, and that is the widest of several such stretches. But to count as hyperbolic it has to be larger in size than ε₂ in both, and no such range is 0.05 eV wide. Within that stretch it comes nearest at 7.60 eV, where ε is −0.88 + 6.2i at 7° from a and 1.9 + 5.1i along b.", "The remaining notes are on the crystal's structure and ground state.", "The magnetic order is undecided, since the runs disagree on how the lowest states rank."]}, "run_times": {"this_property": ["r²SCAN single point with independent-particle optics (10 atoms, 540 k-points, 85 empty bands, spin-polarised): 37 min on 32 vCPUs (AMD EPYC)."]}}